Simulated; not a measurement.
{"formula": "BaFe12O19", "space_group": "P6_3/mmc", "property": "the optical frequencies, with the atoms that move in each", "method": {"name": "lattice dynamics at Γ, starting from the crystal as relaxed in PBE+D3", "program": "our DFT code", "in_general": "The harmonic frequencies at the zone centre of the primitive cell are calculated in the ground state's own method and magnetic order, for a metal or an insulator. They leave out the longitudinal shift, anharmonicity and the rest of the zone, so they can't show that a crystal is stable. Against 15 or more crystals' measurements, r²SCAN's and HSE06's highest frequency was typically 2 or 3% off, more if soft. Our DFT code gives the force constants, or VASP the forces on displaced atoms, from which our own scripts take them. The scripts impose the crystal's symmetry and the acoustic sum rule, and find the modes.", "caveats": ["The ground state's runs didn't search the filling of the open d or f shell, so a state of lower energy, perhaps with a gap, may have been missed."]}, "caution": "Some of these results are doubtful; see the notes after them.", "structure": {"cell": {"a": 5.838, "c": 23.066}, "sites": [["Ba", "2c", "1/3", "2/3", 0.25], ["Fe", "2a", 0, 0, 0], ["Fe", "2b", 0, 0, 0.25], ["Fe", "4f", "1/3", "2/3", 0.5262], ["Fe", "4f", "1/3", "2/3", 0.6903], ["Fe", "12k", 0.1689, 0.3378, 0.1086], ["O", "4e", 0, 0, 0.1536], ["O", "4f", "1/3", "2/3", 0.0552], ["O", "6h", 0.8165, 0.633, 0.25], ["O", "12k", 0.1586, 0.3172, 0.5522], ["O", "12k", 0.5015, 0.003, 0.151]], "relaxed_in": "PBE+D3", "starting_structure": "a measured one from the Crystallography Open Database"}, "values": {"lowest_optical_vibration_at_Γ_in_cm⁻¹": null, "highest_vibration_at_Γ_without_the_longitudinal_shift_in_cm⁻¹": null}, "notes_on_the_results": {"notes": ["Optical vibrations: no result. This cell's response would need more memory than we allow."], "on_the_method": {"caveats": ["D3's coefficients change steeply with this crystal's size, which may have given it a false cell, energy, modulus or magnetic order."]}}, "run_times": {"this_calculation": ["Our DFT code, PBE+D3 DFPT Γ-point phonons with their ground state, out of memory (64 atoms, 243 k-points, spin-polarised): 30 min on 16 vCPUs (Intel Xeon)."]}}